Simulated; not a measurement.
{"formula": "Ag3SnI2F6", "space_group": "C2/m", "property": "orbital make-up of the electronic states", "method": {"name": "r²SCAN, with Löwdin's projections of the states", "program": "our DFT code", "known_error": "In our tests on 61 crystals, our DFT code and VASP agreed within 0.05 eV on a centre and 1 point on a share nine times in ten, but another choice of orbitals often changes a share by 10 to 60% of itself, and typically moves a centre by 0.1 eV, or by 0.3 for an early metal's d and 0.7 for a metal's p."}, "notes": ["Our DFT code projects the states on free atoms' orbitals, made orthogonal by Löwdin's method, and our own script averages over energy, so counts and shares are approximate.", "A shell's centre is the mean energy of the middle 80% of its filled states, over all its element's atoms, and its marks are the means around their 10% and 90% points. Its count includes its share of the bonds, so a formally empty shell has one too.", "What a shell has below the lowest energy that is counted, as in the 2s bands of N, O and F, is left out, so its count can be short.", "Energies are from the Fermi level, and states are counted down to −12 eV, or −17 for Sn 5s. A shell may have gaps between its marks, so its centre is a mean and needn't be a level. Weight in a distant band can pull a mark far out, and the centre too.", "Densities of states are of both spins, and are converged to about 5%, except beside narrow peaks and in dips. Those at the Fermi level are averaged over about 0.1 eV, so beside a steep edge they take in its tail.", "The rest of the states lies in shells that aren't named, such as most elements' outer s, or in no orbital, as between the atoms. Most metals' empty p shells aren't projected on, so their neighbours' counts and shares take in part of that weight.", "These states are calculated without spin–orbit coupling, which would split I 5p and Sn 5p.", "The remaining notes are on the crystal's structure and ground state.", "Without a U, r²SCAN can turn an insulating oxide or halide with moments into a metal.", "r²SCAN can give a metal moments that are too large, or that the real one lacks, and can choose the wrong order."], "caution": "The crystal's structure or ground state is in some doubt; see the notes after the results.", "values": {"filled_shells": {"Ag 4d": {"electrons_per_atom": 9.8, "centre_eV": -2.5, "lower_mark_eV": -4.0, "upper_mark_eV": -1.2}, "Sn 5s": {"electrons_per_atom": 0.5, "centre_eV": -7.55, "lower_mark_eV": -7.6, "upper_mark_eV": -6.4}, "Sn 5p": {"electrons_per_atom": 0.7, "centre_eV": -5.15, "lower_mark_eV": -5.6, "upper_mark_eV": -3.1}, "I 5p": {"electrons_per_atom": 5.2, "centre_eV": -2.1, "lower_mark_eV": -4.5, "upper_mark_eV": -0.3}, "F 2p": {"electrons_per_atom": 5.6, "centre_eV": -3.81, "lower_mark_eV": -5.6, "upper_mark_eV": -2.4}}, "states_at_the_fermi_level_per_eV_per_atom": 0.44, "mean_states_per_eV_per_atom_in_ranges_from_the_fermi_level": {"−1.5 to 0 eV": 0.58, "−0.3 to 0 eV": 0.55, "0 to 0.3 eV": 0.27, "0 to 1.5 eV": 0.055}, "shares_at_the_fermi_level_percent": {"I 5p": 50, "Ag 4d": 34, "F 2p": 8, "the rest": 8}, "states_at_the_fermi_level_per_eV_per_atom_of_its_element": {"Ag 4d": 0.6, "Sn 5s": 0.005, "Sn 5p": 0.015, "I 5p": 1.34, "F 2p": 0.067}}, "structure": {"cell": {"a": 13.69, "b": 6.613, "c": 5.216, "beta": 89.09}, "sites": [["Ag", "2a", 0, 0, 0], ["Ag", "4f", 0.25, 0.25, 0.5], ["Sn", "2d", 0, 0.5, 0.5], ["I", "4i", 0.1948, 0, 0.1152], ["F", "4i", 0.3731, 0, 0.6873], ["F", "8j", 0.0549, 0.2844, 0.7197]], "relaxed_in": "r²SCAN", "starting_structure": "a calculated one from the Alexandria database"}, "ground_state": {"method": "r²SCAN", "program": "our DFT code", "energy_above_hull_meV_per_atom": 22, "magnetic_order": "ferromagnetic", "kind_of_order_is_decided_in_this_method": false}, "notes_on_the_results": {"notes": ["Within 1.5 eV of the Fermi level the density of states, per eV and atom and averaged over about 0.1 eV, is highest (0.89) at −1.30 eV. Within 1.5 eV of the Fermi level it is lowest (0.000) at the upper end of that range.", "The remaining notes are on the crystal's structure and ground state.", "The magnetic order is undecided, since a rougher run with opposed spins, which are slight within the atomic spheres, ended near or below parallel spins and wasn't followed up.", "The ground state's Fermi level lies about 0.4 eV below a gap of about 2.2 eV, with 1 hole between them for every 12 atoms."]}, "run_times": {"this_property": ["Our DFT code, r²SCAN single point with density of states (12 atoms, 252 k-points, 1,573-point k-mesh for the density of states, spin-polarised): 3.3 min on 16 vCPUs (Intel Xeon)."]}}